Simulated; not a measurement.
{"formula": "Ti13Ni2", "space_group": "P-1", "property": "plasma frequency and Fermi velocity", "method": {"name": "r²SCAN", "program": "The DFT code and BoltzTraP2 26.3.1", "known_error": "In our tests on 28 metals, its plasma frequencies missed the measured ones by 13% in the median and were mostly too high, most of all in the magnets Fe and FeSn, at 1.7 and 2.6 times the measured."}, "notes": ["BoltzTraP2 interpolated the bands from 9284 irreducible k-points. The sums over the Fermi surface are at 300 K, without spin–orbit coupling. The plasma frequency is Drude's, unscreened. All electrons are taken to have one mean free path λ, which isn't calculated. Correlations that make electrons heavier are left out."], "values": {"plasma_frequency_eV": 1.74, "rms_fermi_velocity_1e5_m_per_s": 1.36, "resistivity_times_mean_free_path_1e-16_ohm_m2": 24.0, "lowest_plasma_frequency_eV": 1.61, "highest_plasma_frequency_eV": 1.92, "resistivity_times_mean_free_path_along_best_axis_1e-16_ohm_m2": 20.1, "resistivity_times_mean_free_path_along_worst_axis_1e-16_ohm_m2": 27.4}, "structure": {"cell": {"a": 5.367, "b": 7.06, "c": 7.112, "alpha": 66.04, "beta": 80.47, "gamma": 83.85}, "sites": [["Ti", "1a", 0, 0, 0], ["Ti", "2i", 0.1119, 0.4738, 0.7173], ["Ti", "2i", 0.1921, 0.2404, 0.1502], ["Ti", "2i", 0.2543, 0.945, 0.5897], ["Ti", "2i", 0.3002, 0.6564, 0.9757], ["Ti", "2i", 0.4029, 0.3941, 0.3899], ["Ti", "2i", 0.5026, 0.1415, 0.7906], ["Ni", "2i", 0.0586, 0.7846, 0.3827]], "relaxed_in": "r²SCAN", "starting_structure": "a calculated one from the Alexandria database"}, "ground_state": {"method": "r²SCAN", "program": "dft", "energy_above_hull_meV_per_atom": 41, "magnetic_order": "none"}, "notes_on_the_results": {"notes": ["The plasma frequency is 1.92 eV at 8° from b, 1.68 at 24° from [11−1] and 1.61 at 25° from [1−11], with a root mean square of 1.74. On their own k-mesh, these sums have 1.02 states per eV and atom at the Fermi level.", "The resistivity times λ is 20.1 × 10⁻¹⁶ Ω m² at 8° from b, 26.0 at 26° from [11−1] and 27.4 at 21° from [1−11], with a harmonic mean of 24.0."]}, "run_times": {"this_property": ["r²SCAN single point with band energies, 22 runs (15 atoms, 200 k-points): from 28 s (bands at 158 k-points) to 59 s (bands at 929 k-points) on 16 vCPUs (AMD EPYC), summing to 17 min.", "BoltzTraP2, band interpolation and Boltzmann transport, 3 runs (15 atoms, 13 bands): from 5 s (158 irreducible k-points) to 9 s (1,172 irreducible k-points) on 4 vCPUs (AMD EPYC), summing to 19 s.", "BoltzTraP2, band interpolation and Boltzmann transport, 2 runs (15 atoms, 13 bands): 25 s (3,242 irreducible k-points) and 2.8 min (9,284 irreducible k-points) on 32 vCPUs (AMD EPYC).", "Together these used 6.2 vCPU-hours."]}}